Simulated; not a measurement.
{"formula": "La3Co2Ge4", "space_group": "C2/m", "property": "magnetic ground state among collinear orders", "method": {"name": "r²SCAN", "program": "dft", "known_error": "On metals of V to Ni other than oxides and halides in our tests, it told rightly whether a magnet has a net moment or is an antiferromagnet in 82 of 96, made strong magnets' net moments 14% too large on average, and gave moments to 13 of 22 that have no magnetic order. Its competing phases and elements may have used any of our builds. Put on one zero, their energies agreed within 0.13 meV per atom in nine of ten, but about one magnetic run in fifty ended in another state."}, "notes": ["The moments are spins alone, and a site's is that within a sphere whose radius is about 0.4 of its atom's shortest bond.", "A label such as La2 counts that element's sites, in the structure's order.", "r²SCAN puts the magnetic metals Cr, Fe and Co too low in energy beside many of their compounds, so one that has been made can seem unstable, most of all where that element is among its competing phases.", "Plain r²SCAN's moments in the antiferromagnetic metals that we tested were about right where the measured ones are large, but 1 to 2 μB too high where those are about 2 μB or less. Plain r²SCAN also gives moments, small or large, to many metals that have no magnetic order."], "caution": "Some of these results are doubtful; see the notes after them.", "structure": {"cell": {"a": 11.419, "b": 4.222, "c": 8.473, "beta": 99.03}, "sites": [["La", "2a", 0, 0, 0], ["La", "4i", 0.3455, 0, 0.339], ["Co", "4i", 0.396, 0, 0.7216], ["Ge", "4i", 0.0624, 0, 0.3777], ["Ge", "4i", 0.2792, 0, 0.9254]], "relaxed_in": "r²SCAN", "starting_structure": "a calculated one from the Alexandria database"}, "values": {"magnetic_order": "antiferromagnetic", "kind_of_order_is_decided_in_this_method": true, "net_moment_μB_per_formula_unit": 0.0, "site_moments_μB": {"La2": [0.06, -0.06], "Co": [1.4, -1.4]}, "list_of_orders": [{"order": "the ground state's order (spins opposed in all of the Co–Co pairs at 4.24 Å, none at 4.78 Å and none at 4.87 Å)", "energy_meV_per_magnetic_atom": -31}, {"order": "spins opposed in all of the Co–Co pairs at 4.24 Å, all at 4.78 Å and all at 4.87 Å", "energy_meV_per_magnetic_atom": -29}, {"order": "spins opposed in all of the Co–Co pairs at 4.24 Å, all at 4.78 Å and none at 4.87 Å", "energy_meV_per_magnetic_atom": -28}, {"order": "spins opposed in all of the Co–Co pairs at 4.24 Å, none at 4.78 Å and all at 4.87 Å", "energy_meV_per_magnetic_atom": -22}, {"order": "parallel spins", "energy_meV_per_magnetic_atom": 0}]}, "ground_state": {"method": "r²SCAN", "program": "dft", "energy_above_hull_meV_per_atom": 44}, "notes_on_the_results": {"notes": ["By their coarse meshes of k-points, the list's energies can be several meV off.", "Another structure of this formula, one built by analogy in space group C2/m too but with its atoms arranged differently, lies 10 meV per atom below the crystal.", "Spins are opposed in all of the Co–Co pairs at 4.22 Å and in none at 4.75 Å.", "This is the lowest state found from 13 collinear starts. The list's distances and energies, per Co, are from rougher runs with fewer k-points, on the structure relaxed from parallel spins. With the two compared states relaxed and with the full k-points, this state lies 38 meV per Co below parallel spins. The list leaves out further states, from −21 up.", "By our own fit to the orders' energies, the couplings compete. So a non-collinear order, which this search leaves out, is likely to be lower.", "In its magnetic order, a distortion strains the crystal by up to 0.3% and shifts atoms by up to 0.03 Å, which is averaged out in the structure that is given."]}}